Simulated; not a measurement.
{"formula": "Ti15TaO32", "space_group": "P-4m2", "property": "relaxed structure and formation energy", "method": {"name": "r²SCAN+U (U = 1.4 eV on Ti)", "program": "dft", "known_error": "On oxides and halides with a U in our tests, it missed measured formation enthalpies by 0.03 eV per atom and volumes by 1% on average. Its competing phases and elements may have used any of our builds. Put on one zero, their energies agreed within 0.13 meV per atom in nine of ten, but about one magnetic run in fifty ended in another state."}, "notes": ["A learned potential took the relaxation's first steps, and DFT finished it. No distortion of lower symmetry was looked for, except any that an order of spins or orbitals brings, so the crystal may be unstable against one.", "The values with spin–orbit coupling rest on a further run, with no atom moved. All the others leave it out.", "The hull is built from a list of measured and predicted phases of these elements, in the same method. Most of those were relaxed by a learned potential and then loosely by DFT, which in a few left the potential's cell as it was.", "The energies of the metals with a U, and of O₂, F₂ and Cl₂, each have a shift that is fitted to measured formation enthalpies.", "The states at the Fermi level are averaged over about 0.1 eV.", "A label such as Ti1 counts that element's sites, in the structure's order.", "The formation energy is relative to Ti's fitted energy, bcc Ta and O₂'s fitted energy.", "Our list of phases has no other structure of this formula, so none was compared."], "caution": "Some of these results are doubtful; see the notes after them.", "structure": {"cell": {"a": 7.603, "c": 9.606}, "sites": [["Ti", "1a", 0, 0, 0], ["Ti", "2g", 0, 0.5, 0.0018], ["Ti", "4i", 0.2478, 0.2478, 0.5], ["Ti", "4j", 0.2492, 0, 0.7506], ["Ti", "4k", 0.2456, 0.5, 0.7428], ["Ta", "1b", 0.5, 0.5, 0], ["O", "2e", 0, 0, 0.207], ["O", "2f", 0.5, 0.5, 0.2091], ["O", "2g", 0, 0.5, 0.2064], ["O", "2g", 0, 0.5, 0.7915], ["O", "4j", 0.2496, 0, 0.5424], ["O", "4j", 0.2504, 0, 0.9575], ["O", "4k", 0.2491, 0.5, 0.9565], ["O", "4k", 0.2489, 0.5, 0.5418], ["O", "8l", 0.2497, 0.2497, 0.7068]], "relaxed_in": "r²SCAN+U (U = 1.4 eV on Ti)", "before_relaxation": {"source": "a guess, made by putting other elements into another crystal's structure, and relaxing or resizing it with learned potentials", "space_group": "P-4m2", "cell": {"a": 7.585, "c": 9.559}, "sites": [["Ti", "1a", 0, 0, 0], ["Ti", "2g", 0, 0.5, 0.0021], ["Ti", "4i", 0.2478, 0.2478, 0.5], ["Ti", "4j", 0.2491, 0, 0.7506], ["Ti", "4k", 0.2451, 0.5, 0.7427], ["Ta", "1b", 0.5, 0.5, 0], ["O", "2e", 0, 0, 0.2081], ["O", "2f", 0.5, 0.5, 0.2102], ["O", "2g", 0, 0.5, 0.2075], ["O", "2g", 0, 0.5, 0.7905], ["O", "4j", 0.2497, 0, 0.5414], ["O", "4j", 0.2503, 0, 0.9584], ["O", "4k", 0.2484, 0.5, 0.9573], ["O", "4k", 0.2489, 0.5, 0.5407], ["O", "8l", 0.2496, 0.2497, 0.7078]]}}, "values": {"formation_energy_eV_per_atom": -3.292, "energy_above_hull_meV_per_atom": 1, "band_gap_eV": 0.0, "states_at_fermi_level_per_eV_per_atom": 0.1, "unenhanced_sommerfeld_coefficient_mJ_per_K2_per_mol_of_atoms": 0.23, "density_g_per_cm3": 4.22, "volume_Å3_per_atom": 11.57, "magnetic_order": "none", "formation_energy_with_spin_orbit_eV_per_atom": -3.292, "band_gap_with_spin_orbit_eV": 0.0, "states_at_fermi_level_with_spin_orbit_per_eV_per_atom": 0.1, "dimensions_of_bonding": 3, "is_polar": false, "nearest_neighbours_Å": {"Ti–O": 1.92, "Ta–O": 1.95}, "neighbours": {"Ti1, Ti2, Ti3, Ti4 and Ti5": "6 O at 1.92 to 2.05 Å", "Ta": "6 O (4 at 1.95 and 2 at 2.01 Å)", "O1, O3, O4, O5, O6, O8 and O9": "3 Ti at 1.92 to 2.02 Å", "O2": "2 Ti at 1.99 Å and 1 Ta at 2.01 Å", "O7": "2 Ti at 1.94 and 2.05 Å and 1 Ta at 1.95 Å"}, "shortest_distances_of_other_pairs_Å": {"Ti–Ti": 3.02, "Ti–Ta": 3.14}, "lowest_mixture_of_other_formulas": [{"formula": "TiO2", "space_group": "I4_1/amd", "share_of_atoms": 0.875, "formation_energy_eV_per_atom": -3.301, "structure_is_from": "the Materials Project"}, {"formula": "TiTaO4", "space_group": "I4_1md", "share_of_atoms": 0.125, "formation_energy_eV_per_atom": -3.238, "structure_is_from": "the Materials Project"}], "energy_above_that_mixture_meV_per_atom": 1}, "notes_on_the_results": {"notes": ["Through their 6 O, Ti1, Ti3 and Ti4 each share edges with 4 Ti, and corners with 4 Ti (Ti–O–Ti 156 to 157°). Through its 6 O, Ti2 shares edges with 4 Ti, and corners with 2 Ti (Ti–O–Ti 156°) and 2 Ta. Through its 6 O, Ti5 shares edges with 3 Ti and 1 Ta, and corners with 4 Ti (Ti–O–Ti 152 to 157°). Through its 6 O, Ta shares edges with 4 Ti, and corners with 4 Ti.", "The TiO₂ in the mixture lies 8 meV per atom below its usual form, which is in space group P4_2/mnm (COD 9001681).", "The relaxed crystal is itself among the listed phases, one built by analogy with a form of Ti₁₅NbO₃₂.", "No lower state came from starting with parallel or opposed spins.", "Occupations of the d shells' natural orbitals, out of 1 for each spin, with U = 1.4 eV on Ti: Ti1, 0.28 × 2, 0.20, 0.15 × 2 in both spins; Ti2, 0.29, 0.27, 0.20, 0.16, 0.15 in both spins; Ti3, 0.29, 0.28, 0.20, 0.15 × 2 in both spins; Ti4, 0.28 × 2, 0.20, 0.16, 0.15 in both spins. Other sites are left out.", "Its Fermi level lies about 0.4 eV above a gap of about 2.8 eV, with 1 electron between them for every 48 atoms. A functional without exact exchange, or a high symmetry, can spread out a carrier that the real crystal traps.", "The crystal comes out as a metal with its U, which suits insulators: a U favours moments, and an order of charges or orbitals that would open a gap can be missed."]}, "run_times": {"relaxation_and_ground_state": ["The learned potential PET-MAD, first guess at the structure, which DFT may not use (48 atoms): 17 s on 4 vCPUs (AMD EPYC).", "r²SCAN+U single point, 17 runs: from 16 s (48 atoms, 54 k-points, light settings) to 72 s (48 atoms, 54 k-points, spin-polarised, light settings) on 16 vCPUs (AMD EPYC), summing to 12 min.", "r²SCAN+U relaxation (48 atoms, 72 k-points, 6 steps): 49 s on 16 vCPUs (AMD EPYC).", "r²SCAN+U single point with band energies (48 atoms, 245 k-points, bands at 61 k-points): 69 s on 16 vCPUs (AMD EPYC).", "r²SCAN+U single point with density of states (48 atoms, 32 k-points, 256-point k-mesh for the density of states): 27 s on 16 vCPUs (AMD EPYC).", "r²SCAN+U+SOC single point with density of states (48 atoms, 32 k-points, 256-point k-mesh for the density of states): 7.7 min on 32 vCPUs (AMD EPYC).", "Together these used 7.9 vCPU-hours."]}}